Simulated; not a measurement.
{"formula": "La2CoIrO6", "space_group": "P2_1/c", "property": "band gap and magnetic moments under pressure", "method": {"name": "r²SCAN+U (U = 2.3 eV on Co), from cells of slightly less and more volume with the shape and atoms relaxed, at 0 K", "program": "dft", "known_error": "In our tests of r²SCAN on nine mostly stiff crystals without moments, the gap's dE/d ln V was on average 1.0 eV from the measured one and its dE/dP 7 meV per GPa, though a soft crystal's error per GPa can be many times that, and those tests say nothing of a magnet's slopes."}, "notes": ["The slopes leave out spin–orbit coupling, which can change them.", "The remaining notes are on the crystal's structure and ground state.", "The magnetic orders were compared without spin–orbit coupling, which is strong on Ir, and can change which is lowest.", "r²SCAN+U can choose the wrong magnetic order, or give one to a crystal that really has none."], "caution": "The crystal's structure or ground state is in some doubt; see the notes after the results.", "structure": {"cell": {"a": 5.503, "b": 5.815, "c": 9.533, "beta": 124.41}, "sites": [["La", "4e", 0.2311, 0.0553, 0.7475], ["Co", "2a", 0, 0, 0], ["Ir", "2d", 0.5, 0, 0.5], ["O", "4e", 0.1557, 0.2025, 0.4515], ["O", "4e", 0.2676, 0.7074, 0.4577], ["O", "4e", 0.3365, 0.0233, 0.253]], "relaxed_in": "r²SCAN+U (U = 2.3 eV on Co)", "starting_structure": "a calculated one from the Materials Project"}, "values": {"gap_slope_with_pressure_meV_per_GPa": null, "gap_slope_with_log_volume_eV": null, "least_direct_gap_slope_with_log_volume_eV": null, "log_moment_slope_with_log_volume": null, "hydrostatic_bulk_modulus_GPa": null}, "ground_state": {"method": "r²SCAN+U", "program": "dft", "energy_above_hull_meV_per_atom": 0, "band_gap_eV": 0.2, "band_gap_with_spin_orbit_eV": 0.2, "magnetic_order": "ferromagnetic"}, "notes_on_the_results": {"notes": ["Under pressure the cell's shape doesn't follow smoothly, so the numbers that follow may be far off, and don't count as results. With 1% less and more volume (steps of 0.01 in ln V), and the shape and atoms relaxed, in the same magnetic order, the pressure changes by +1.76 and −1.68 GPa, which is a bulk modulus of 172 GPa. Each 1% of volume changes a by 0.36%, b by 0.36% and c by 0.26%, and the angles too. The r²SCAN+U gap changes by −14 meV when squeezed and by +14 meV when stretched, so dE/d ln V is 1.43 eV and dE/dP is −8.3 meV per GPa. The least direct gap changes by −12 meV when squeezed and by +11 meV when stretched, so its dE/d ln V is 1.18 eV and its dE/dP is −6.9 meV per GPa. The integral of the spin density's size, which is 0.41 μB per atom, changes by −0.01% when squeezed and by +0.01% when stretched, so d ln m/d ln V is 0.01. The net moment doesn't change.", "The remaining notes are on the crystal's structure and ground state.", "The crystal has moments on Ir, which has no U, and in our tests on such compounds so narrow a gap in r²SCAN+U was typically a seventh of HSE06's."]}, "run_times": {"this_property": ["r²SCAN+U relaxation in a fixed cell, 9 runs (20 atoms, 160 k-points, spin-polarised): from 30 s (1 step) to 2.1 min (9 steps) on 16 vCPUs (AMD EPYC), summing to 10 min.", "r²SCAN+U single point with band energies, 3 runs (20 atoms, 160 k-points, bands at 166 k-points, spin-polarised): 42 to 55 s each on 16 vCPUs (AMD EPYC), summing to 2.4 min.", "Together these used 3.3 vCPU-hours."]}}